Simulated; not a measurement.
{"formula": "MgGeO3", "space_group": "C2/c", "property": "point defect", "of": {"defect": "Al on Ge's site"}, "method": {"name": "HSE06 supercell at one k-point, with the atoms held where r²SCAN left them after a search in PBEsol, and corrected for its size", "program": "VASP 6.6.1, with our DFT code for the band gap and the permittivities, and pydefect 0.10.1 for the correction", "known_error": "Only two deep acceptors' levels were checked, which were 0.06 and 0.13 eV deeper than measured."}, "notes": ["Charges from +1 to −1 were calculated, in a supercell of 80 atoms whose images lie 10.0 Å apart. There, at one mean-value k-point, away from Γ, VASP relaxed nine defect structures with PBEsol, and then, with r²SCAN, the best at each charge that the defect held. A relaxation stops, often at its first step in the second functional, once it is predicted to gain under 4 meV more in the first or 8 meV in the second, and that gain is counted. One that runs out of steps may have up to 50 meV left. The size correction (after Kumagai and Oba) uses a static permittivity of 7.5 to 9.0 by axis.", "Only the nearest neighbours are listed, so longer bonds may be left out.", "The remaining notes are on the crystal's structure and ground state.", "The gap in r²SCAN is typically 20 to 30% too narrow, by our tests."], "caution": "Some of these results are doubtful; see the notes after them.", "values": {"host_band_gap_eV": 4.59, "stable_charges": [0, -1], "transition_levels": [{"charges": "0/-1", "above_valence_band_eV": 1.29, "below_conduction_band_eV": 3.3}]}, "structure": {"cell": {"a": 9.604, "b": 8.931, "c": 5.163, "beta": 100.84}, "sites": [["Mg", "4e", 0, 0.0926, 0.25], ["Mg", "4e", 0, 0.7305, 0.25], ["Ge", "8f", 0.1997, 0.4052, 0.29], ["O", "8f", 0.116, 0.0904, 0.6309], ["O", "8f", 0.1172, 0.2566, 0.1182], ["O", "8f", 0.1389, 0.4302, 0.5981]], "relaxed_in": "r²SCAN", "starting_structure": "a measured one from the Crystallography Open Database"}, "ground_state": {"method": "r²SCAN", "program": "our DFT code", "energy_above_hull_meV_per_atom": 0, "magnetic_order": "none"}, "notes_on_the_results": {"notes": ["VASP then ran HSE06 on two of the defect's structures and on the perfect cell, with the atoms held. Those are the states that were stable in r²SCAN or might become so, and the hybrid hasn't tested any other charge. The valence-band top is the perfect cell's highest level, moved by r²SCAN's step from its k-point to the true top, and the gap of 4.6 eV is HSE06's by our DFT code.", "As the Fermi level rises through the gap, the defect's charge goes from 0 to −1. (0/−1) lies 1.29 eV above the valence-band top and 3.30 eV below the conduction-band bottom. No positive state was found to be stable in the gap.", "Counting from the valence-band top, the study from r²SCAN's energies, in the same gap, has (0/−1) at 1.38 eV.", "At a charge of −1, it has 4 O at 1.71 to 1.81 Å, where Ge had 4 O at 1.71 to 1.81 Å. At a charge of 0, with one unpaired electron and 74% of the atoms' spin on one O, it has 4 O at 1.72 to 1.80 Å, where Ge had 4 O at 1.71 to 1.81 Å.", "HSE06 often makes so wide a gap too narrow, by a few tenths of an eV or, in the widest, by over 2 eV, so levels may lie further from one edge or both than is given, and one just inside the true gap may be missed."]}, "run_times": {"this_property": ["Our DFT code, r²SCAN single point (20 atoms, 48 k-points): 9 s on 4 vCPUs (AMD EPYC).", "Our DFT code, HSE06 single point with band energies (20 atoms, 30 k-points, bands at 1 k-point): 48 s on 16 vCPUs (AMD EPYC).", "Our DFT code, r²SCAN single point with band energies (20 atoms, 90 k-points, bands at 4 k-points): 15 s on 4 vCPUs (AMD EPYC).", "Our DFT code, r²SCAN DFPT Γ-point phonons, permittivity and Born charges with their ground state (20 atoms, 48 k-points, further k-points of its own for the field's response): 42 s on 16 vCPUs (AMD EPYC).", "pydefect, finite-size charge corrections, 9 runs: 2 to 3 s each on 4 vCPUs, summing to 19 s.", "Its runs, timed or not, include those on the perfect crystal, and the semilocal search for the defect's structures."]}}